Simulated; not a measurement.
{"formula": "C12H12B2F4N4O", "space_group": "P2_1", "property": "effective masses", "method": {"name": "r²SCAN+rVV10 without spin–orbit coupling or phonons, as the bare bands' conductivity masses, averaged over each edge's carriers at 300 K", "program": "The DFT code and BoltzTraP2 26.3.1"}, "notes": ["A carrier's mass is the harmonic mean over directions.", "The distance to the next band is the least at one k-point, among the states within 0.1 eV of the edge.", "A density-of-states mass gives the effective density of states at 300 K, and can lie under the conductivity mass where a band isn't parabolic.", "Values are capped at 50 mₑ. A heavier mass is only rough, and the interpolation's noise can make it far too light.", "Coordinates of k are in the reciprocal axes of the conventional cell.", "The remaining notes are on the crystal's structure and ground state.", "In a crystal of molecules, the gap in r²SCAN+rVV10 was typically 35 to 45% narrower than by G₀W₀ in our tests."], "structure": {"cell": {"a": 10.069, "b": 4.716, "c": 14.753, "beta": 110.46}, "sites": [["C", "2a", 0.005, 0, 0.2714], ["C", "2a", 0.0349, 0.252, 0.1225], ["C", "2a", 0.0509, 0.6751, 0.4209], ["C", "2a", 0.0793, 0.0696, 0.21], ["C", "2a", 0.0861, 0.8091, 0.3409], ["C", "2a", 0.2116, 0.7695, 0.3209], ["C", "2a", 0.2715, 0.2914, 0.9317], ["C", "2a", 0.2792, 0.1476, 0.8507], ["C", "2a", 0.3322, 0.6156, 0.3703], ["C", "2a", 0.3711, 0.5076, 0.9526], ["C", "2a", 0.3854, 0.2767, 0.8248], ["C", "2a", 0.4314, 0.1878, 0.7485], ["H", "2a", 0.0634, 0.1766, 0.5949], ["H", "2a", 0.0753, 0.8151, 0.896], ["H", "2a", 0.0445, 0.1372, 0.0606], ["H", "2a", 0.0991, 0.5771, 0.7356], ["H", "2a", 0.0882, 0.4561, 0.4328], ["H", "2a", 0.101, 0.4418, 0.1328], ["H", "2a", 0.1012, 0.7894, 0.4888], ["H", "2a", 0.202, 0.2477, 0.9714], ["H", "2a", 0.2168, 0.9699, 0.8133], ["H", "2a", 0.3404, 0.4922, 0.434], ["H", "2a", 0.3943, 0.67, 0.0071], ["H", "2a", 0.4838, 0.1317, 0.1143], ["B", "2a", 0.3177, 0.9284, 0.1942], ["B", "2a", 0.4098, 0.9589, 0.6061], ["O", "2a", 0.3492, 0.0162, 0.6839], ["N", "2a", 0.2051, 0.9312, 0.2407], ["N", "2a", 0.4396, 0.4961, 0.8885], ["N", "2a", 0.445, 0.6122, 0.3452], ["N", "2a", 0.4472, 0.754, 0.2635], ["F", "2a", 0.2697, 0.8007, 0.1032], ["F", "2a", 0.329, 0.0881, 0.5211], ["F", "2a", 0.3633, 0.2037, 0.1838], ["F", "2a", 0.4249, 0.6744, 0.5937]], "relaxed_in": "r²SCAN+rVV10", "starting_structure": "a measured one from the Crystallography Open Database"}, "values": {"electron_mass_mₑ": 11, "electron_masses_by_direction_mₑ": {"along b": 4.2, "at 17° from a": "over 50", "at 17° from the normal to the ab plane": "over 50"}, "electron_density_of_states_mass_mₑ": 8.2, "effective_density_of_conduction_states_at_300_K_per_cm3": 5.9e+20, "conduction_bottom_at": "zone-boundary point k = (0.5, 0, 0)", "distance_to_the_next_conduction_band_eV": 0.01, "hole_mass_mₑ": 6.6, "hole_masses_by_direction_mₑ": {"along b": 3.0, "at 2° from a": 9.9, "at 2° from the normal to the ab plane": "over 50"}, "hole_density_of_states_mass_mₑ": 7.6, "effective_density_of_valence_states_at_300_K_per_cm3": 5.3e+20, "valence_top_at": "near k = (0, 0.46, 0)", "distance_to_the_next_valence_band_eV": 0.0}, "ground_state": {"method": "r²SCAN+rVV10", "program": "dft", "energy_above_hull_meV_per_atom": 214, "magnetic_order": "none"}, "notes_on_the_results": {"notes": ["Electrons, whose edge lies at the zone-boundary point k = (0.5, 0, 0): 4.16 mₑ along b, 60 at 17° from a and 210 at 17° from the normal to the ab plane, with a harmonic mean of 11.4. Their density-of-states mass, with all bands and valleys, is 8.22 mₑ. At the edge's own wavevector, the next band lies 0.06 eV higher. Among the states within 0.1 eV of the edge, that vertical distance falls to about 0.01 eV.", "Holes, whose edge lies at a point near k = (0, 0.46, 0): 2.95 mₑ along b, 9.90 at 2° from a and 76 at 2° from the normal to the ab plane, with a harmonic mean of 6.62. Their density-of-states mass, with all bands and valleys, is 7.60 mₑ. At the edge's own wavevector, the next band lies 0.02 eV lower. Among the states within 0.1 eV of the edge, that vertical distance falls to zero.", "The remaining notes are on the crystal's structure and ground state.", "Its volume ends 7% smaller than in the measured structure from which it began. The calculation leaves out thermal and zero-point expansion."], "on_the_method": {"known_error": "We have no test on crystals of molecules or on bands as narrow as its electrons' and holes', whose masses depend strongly on the functional, and whose real carriers often hop as small polarons."}}, "run_times": {"this_property": ["r²SCAN+rVV10 single point with band energies, 5 runs (70 atoms, 18 k-points): from 35 s (bands at 12 k-points) to 7.3 min (bands at 320 k-points) on 16 vCPUs (Intel Xeon), summing to 16 min.", "BoltzTraP2, band interpolation and Boltzmann transport (70 atoms, 4 bands, 158 irreducible k-points): 4 s on 4 vCPUs (AMD EPYC).", "Together these used 4.4 vCPU-hours."]}}